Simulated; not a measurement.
{"material": "amorphous Nb₅₈La₄₂ oxide", "family": "optical oxide films and glasses", "design": {"base": "Nb", "second": "La", "second_percent": 42, "third": null, "third_percent": 0, "fourth": null, "fourth_percent": 0}, "nominal_atomic_percent": {"La": 13.64, "Nb": 18.83, "O": 67.53}, "method": "One cell of this glass, which learned potentials quenched from the melt and DFT then relaxed. One cell's values scatter about the glass's. Springs kept the hot anions from pairing. So fast a quench leaves more disorder than a real glass has, and the composition may really crystallise or unmix. VASP then calculated the cells in r²SCAN+rVV10 at one k-point, without spin. A cell counts as relaxed if no force is over 0.15 eV/Å. A learned potential proposes how the ions follow a strain or a field, and directions in which it slides are pinned. That can leave one cell's modulus a fifth too high. The moduli are Voigt's averages, an upper bound. Neighbours are counted within 1.32 times the cation's usual distance to its three nearest anions, and their means are over the cations. The mean bond length averages each kind of bond's median. The formation energy is from the elements' crystals and molecules, whose runs had their own cutoff and k-meshes, with no correction. The electrons' responses are plain r²SCAN's. The spectrum is of independent electrons on a finer mesh, with the empty bands raised by HSE06's shift. Tauc's line is fitted where α is 30,000 to 200,000 per cm, and no gap is given where it ends well below the cells' lowest transitions. The index is at 633 nm, from ε∞ in a finite field, with that spectrum's dispersion.", "check_against_measurements": {"summary": "Against measurements on dense films and bulk glasses of oxides and oxynitrides, this method's mean error, and its root-mean-square error in a change, were: density 1% low and 5% (45 cases); Young's modulus 18% low and 21% (29 cases); index 1% high and 3% (34 cases); dielectric constant κ 3% low and 37% (76 cases); Tauc gap 13% low and 23% (31 cases, and 1 with no value). Over amorphous materials of all sorts, they were 1% high and 2% for 50 bond lengths, and 1% high and 13% for 53 coordination numbers. No formation energy or thermal conductivity was compared.", "properties": {"density": {"bar": "met", "least_change_taken_as_resolved": "12%"}, "Young's modulus": {"bar": "missed, with an error in a change of 21% (23% among films), against a bar of 11% and 64% for predicting no change", "least_change_taken_as_resolved": "26%"}, "refractive index": {"bar": "missed, with an error in a change of 4.1% among films, against a bar of 3.5% and 19% for predicting no change", "least_change_taken_as_resolved": "7%"}, "dielectric constant κ": {"bar": "missed, with an error in a change of 37% (45% among films), against a bar of 15% and 90% for predicting no change", "least_change_taken_as_resolved": "57%"}, "Tauc gap": {"bar": "missed, with an error in a change of 23%, against a bar of 9% and 39% for predicting no change", "least_change_taken_as_resolved": "26%"}, "mean bond length": {"bar": "missed, with an error in a change of 2.7% among films, against a bar of 2% and 22% for predicting no change", "least_change_taken_as_resolved": "4%"}, "mean coordination number": {"bar": "missed, with an error in a change of 13% (15% among films), against a bar of 10% and 69% for predicting no change", "least_change_taken_as_resolved": "17%"}}}, "known_limit": "In the comparison with measurements, five of nine films with much La or Zr had a calculated κ of 1.6 to 1.8 times the measured one, though two of LaLuO₃ had a third too little. So a rise in κ that comes from adding either may not be real.", "atoms_in_the_cell": {"La": 13, "Nb": 19, "O": 67}, "density_g_per_cm3": 5.151, "youngs_modulus_gpa": 55.593, "mean_coordination": 6.281, "mean_bond_length_angstrom": 2.228, "formation_energy_ev_per_atom": -3.243, "static_dielectric_constant": 25.426, "refractive_index": 2.065, "tauc_gap_ev": 4.574, "bulk_modulus_gpa": 53.797, "shear_modulus_gpa": 20.935, "electronic_dielectric_constant": 4.095, "hse06_gap_between_levels_at_gamma_ev": 4.311, "failures": [], "structure_from_the_learned_potential": {"cubic_cell_side_angstrom": 11.512, "positions_angstrom": {"La": [[10.947, 8.039, 2.17], [2.886, 6.766, 3.962], [7.178, 2.311, 1.505], [10.703, 0.454, 1.601], [5.946, 10.114, 6.296], [2.878, 1.634, 6.633], [8.603, 5.302, 4.135], [10.216, 2.606, 9.44], [8.32, 5.622, 8.046], [4.289, 11.51, 10.901], [2.945, 2.86, 2.083], [7.253, 9.417, 2.028], [5.631, 3.652, 4.93]], "Nb": [[9.338, 5.035, 0.473], [0.812, 9.891, 4.886], [10.69, 0.023, 7.222], [6.321, 8.62, 9.667], [5.186, 6.478, 6.726], [2.652, 2.818, 9.902], [0.57, 10.43, 10.355], [7.806, 0.135, 10.132], [5.865, 5.661, 1.476], [4.381, 5.289, 9.717], [6.046, 2.819, 8.566], [9.37, 8.5, 10.759], [11.035, 3.084, 6.03], [2.426, 9.906, 2.145], [9.408, 8.333, 5.43], [11.403, 4.147, 2.463], [4.719, 0.528, 3.641], [2.03, 5.319, 7.228], [8.287, 1.366, 4.681]], "O": [[7.853, 8.867, 6.185], [10.219, 5.807, 2.583], [9.394, 6.957, 0.492], [5.292, 6.248, 11.028], [1.513, 4.871, 2.916], [0.207, 10.592, 3.323], [6.439, 1.68, 3.852], [5.323, 2.371, 6.93], [3.101, 3.817, 8.15], [0.889, 2.931, 9.774], [8.065, 3.171, 5.177], [9.457, 6.593, 6.072], [8.807, 8.077, 3.681], [1.056, 10.41, 0.935], [6.239, 7.395, 8.213], [2.494, 9.328, 4.282], [7.818, 3.183, 8.462], [9.278, 0.581, 8.302], [11.317, 0.549, 10.824], [8.694, 0.806, 2.876], [6.206, 7.25, 2.255], [11.478, 10.432, 8.5], [6.67, 4.508, 2.895], [5.832, 10.507, 3.651], [4.992, 3.388, 10.149], [10.162, 1.347, 5.464], [8.867, 7.652, 9.23], [0.104, 1.719, 7.469], [7.332, 8.497, 11.284], [3.331, 1.311, 8.918], [0.505, 2.353, 2.302], [0.682, 5.596, 8.262], [9.173, 10.329, 10.255], [1.788, 6.578, 5.86], [1.327, 3.668, 6.103], [4.216, 5.079, 2.088], [10.061, 3.984, 7.231], [11.232, 4.514, 0.58], [6.755, 5.73, 5.956], [4.083, 5.289, 5.725], [9.245, 3.535, 1.806], [6.913, 10.147, 8.787], [4.963, 1.411, 1.785], [7.623, 0.148, 5.808], [5.809, 4.864, 8.305], [10.62, 3.882, 4.337], [2.926, 0.137, 2.968], [6.217, 1.07, 9.42], [2.916, 4.694, 10.685], [11.377, 8.218, 4.62], [3.81, 2.37, 4.232], [2.872, 1.834, 0.015], [4.807, 7.964, 5.746], [9.351, 4.735, 10.167], [10.355, 10.071, 5.965], [4.705, 9.193, 10.075], [7.342, 4.763, 0.48], [2.31, 10.52, 10.051], [3.642, 6.368, 8.214], [8.623, 1.578, 11.031], [1.145, 11.274, 6.13], [4.349, 0.135, 5.52], [1.854, 8.056, 2.204], [11.284, 8.666, 10.828], [3.954, 9.849, 1.215], [9.464, 9.609, 1.297], [6.82, 11.187, 0.123]]}}, "structure_relaxed_by_dft": {"cubic_cell_side_angstrom": 11.439, "positions_angstrom": {"La": [[10.935, 7.916, 2.103], [2.908, 6.715, 3.854], [7.091, 2.225, 1.544], [10.55, 0.343, 1.489], [5.924, 9.984, 6.375], [2.851, 1.621, 6.658], [8.531, 5.235, 3.998], [10.236, 2.661, 9.475], [8.27, 5.584, 7.971], [4.292, 0.04, 10.88], [2.892, 2.773, 2.179], [7.229, 9.358, 2.078], [5.608, 3.606, 4.958]], "Nb": [[9.225, 4.963, 0.489], [0.797, 9.836, 4.841], [10.564, 0.014, 7.187], [6.257, 8.541, 9.681], [5.171, 6.485, 6.591], [2.735, 2.921, 9.884], [0.615, 10.375, 10.225], [7.806, 0.189, 10.121], [5.767, 5.625, 1.423], [4.342, 5.411, 9.582], [5.961, 2.85, 8.567], [9.326, 8.447, 10.672], [10.955, 3.061, 6.03], [2.394, 9.842, 2.132], [9.382, 8.22, 5.346], [11.248, 3.924, 2.425], [4.667, 0.466, 3.718], [2.029, 5.334, 7.14], [8.227, 1.295, 4.681]], "O": [[7.809, 8.78, 6.057], [10.195, 5.695, 2.357], [9.338, 6.887, 0.418], [5.348, 6.358, 10.867], [1.418, 4.757, 2.76], [0.268, 10.519, 3.237], [6.37, 1.603, 3.897], [5.329, 2.326, 6.911], [3.204, 3.909, 8.1], [1.01, 2.983, 9.505], [8.051, 3.129, 5.121], [9.425, 6.492, 5.997], [8.774, 7.899, 3.601], [1.084, 10.337, 0.836], [6.075, 7.532, 8.049], [2.478, 9.249, 4.221], [7.736, 3.183, 8.462], [9.19, 0.599, 8.327], [11.324, 0.59, 10.669], [8.597, 0.645, 2.893], [6.12, 7.186, 2.244], [11.335, 10.281, 8.407], [6.509, 4.461, 2.871], [5.776, 10.391, 3.675], [4.958, 3.527, 10.151], [10.105, 1.325, 5.435], [8.664, 7.665, 9.152], [0.082, 1.678, 7.453], [7.31, 8.494, 11.278], [3.516, 1.439, 8.918], [0.471, 2.163, 2.362], [0.722, 5.671, 8.212], [9.173, 10.315, 10.284], [1.744, 6.521, 5.724], [1.327, 3.622, 6.125], [4.102, 5.077, 1.994], [10.006, 3.966, 7.246], [10.937, 3.988, 0.462], [6.733, 5.702, 5.844], [4.039, 5.26, 5.65], [9.065, 3.524, 2.04], [6.85, 10.126, 8.86], [4.9, 1.388, 1.825], [7.593, 0.132, 5.886], [5.785, 4.92, 8.218], [10.594, 3.877, 4.33], [2.889, 0.14, 2.993], [6.198, 1.162, 9.521], [2.892, 4.845, 10.58], [11.318, 8.143, 4.536], [3.751, 2.313, 4.323], [2.827, 1.9, 0.044], [4.786, 7.92, 5.536], [9.262, 4.786, 10.076], [10.278, 9.996, 5.879], [4.664, 9.153, 10.122], [7.28, 4.686, 0.477], [2.332, 10.549, 9.826], [3.602, 6.45, 8.071], [8.663, 1.6, 11.061], [1.132, 11.199, 6.099], [4.298, 0.058, 5.58], [1.88, 7.977, 2.116], [11.232, 8.586, 10.703], [3.962, 9.82, 1.269], [9.465, 9.52, 1.307], [6.842, 11.188, 0.234]]}}, "run_times": ["melt and quench on the learned potential PET-MAD-S 1.6 (with VASP's single points, to correct its pressure), 6 runs (98 to 99 atoms): 4,306 to 5,817 s each on 4 vCPUs (AMD EPYC, Intel Xeon).", "r²SCAN+rVV10 relaxation in VASP, 6 runs (98 to 99 atoms): 620 to 1,667 s each on 16 vCPUs (AMD EPYC, Intel Xeon).", "r²SCAN response to a field in VASP, 4 runs (98 to 99 atoms): 2,104 to 5,361 s each on 16 vCPUs (AMD EPYC, Intel Xeon).", "r²SCAN+rVV10 force constants in VASP, 4 runs (98 to 99 atoms): 882 to 1,532 s each on 16 vCPUs (AMD EPYC, Intel Xeon).", "r²SCAN+rVV10 elastic constants in VASP, 6 runs (98 to 99 atoms): 1,199 to 1,968 s each on 16 vCPUs (AMD EPYC, Intel Xeon).", "HSE06 levels in VASP, 4 runs (98 to 99 atoms): 277 to 395 s each on 16 vCPUs (AMD EPYC, Intel Xeon).", "r²SCAN optical spectrum in VASP, 4 runs (98 to 99 atoms): 899 to 1,698 s each on 16 vCPUs (AMD EPYC, Intel Xeon).", "r²SCAN response to a field in VASP (again, by damped steps, as the Born charges had missed their sum rule), 2 runs (98 to 99 atoms): 2,853 to 5,735 s each on 16 vCPUs (AMD EPYC, Intel Xeon)."]}